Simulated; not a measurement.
{"formula": "TlIO3", "space_group": "R3m", "property": "electronic permittivity and Born charges", "method": {"name": "HSE06 perturbation theory, with the ions held, on the structure from r²SCAN", "program": "dft", "known_error": "In our tests of HSE06 on 19 crystals without moments, the electronic permittivity was typically 2% from the measured one, and at worst 35% too low."}, "notes": ["The indices and the reflectance, at normal incidence, hold well below the gap and above the vibrations, and the polarisability is by Clausius and Mossotti's relation. A single permittivity is a mean over directions, and the single index and the reflectance follow from the mean electronic permittivity. The principal indices are listed lowest first, and the birefringence is their spread.", "Tensors have x along a and y in the plane of a and b, and a Born tensor is that of the atom at its site's listed position, with a row for each direction of the field.", "The structure's stability wasn't tested in HSE06.", "The values leave out spin–orbit coupling.", "The remaining notes are on the crystal's structure and ground state.", "The gap in r²SCAN is typically 20 to 30% too narrow, by our tests.", "With spin–orbit coupling a gap in r²SCAN is usually too narrow, so it needn't be nearer the real one than the gap without."], "values": {"electronic_permittivity": 4.03, "refractive_index": 2.01, "principal_refractive_indices": [1.905, 2.058, 2.058], "birefringence": 0.153, "reflectance_below_the_gap": 0.112, "electronic_polarisability_Å3_per_formula_unit": 11.1, "electronic_permittivity_tensor": [[4.24, 0, 0], [0, 4.24, 0], [0, 0, 3.63]], "born_charges_e": [{"site": "Tl", "mean": 1.85, "tensor": [[1.92, 0, 0], [0, 1.92, 0], [0, 0, 1.7]]}, {"site": "I", "mean": 3.84, "tensor": [[4.35, 0, 0], [0, 4.35, 0], [0, 0, 2.83]]}, {"site": "O", "mean": -1.9, "tensor": [[-2.48, 0.68, 0.8], [0.68, -1.7, -0.46], [0.17, -0.1, -1.51]]}]}, "measured": ["Measured on TlIO3 (phase not stated): refractive index 1.87 (at 532 nm, along c, 298 K)."], "structure": {"cell": {"a": 6.311, "c": 8.069}, "sites": [["Tl", "3a", 0, 0, 0], ["I", "3a", 0, 0, 0.4894], ["O", "9b", 0.186, 0.814, 0.2609]], "relaxed_in": "r²SCAN", "starting_structure": "a calculated one from the Materials Project"}, "ground_state": {"method": "r²SCAN", "program": "dft", "energy_above_hull_meV_per_atom": 0, "magnetic_order": "none"}, "run_times": {"this_property": ["HSE06 single point (5 atoms, 32 k-points): 7 s on 16 vCPUs (AMD EPYC).", "HSE06 DFPT permittivity and Born charges with their ground state (5 atoms, 32 k-points, further k-points of its own for the field's response): 18 s on 16 vCPUs (AMD EPYC).", "Together these used 6.7 vCPU-minutes."]}}